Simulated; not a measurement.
{"formula": "EuYAl6(BO3)8", "space_group": "C2", "property": "Mössbauer parameters", "of": {"nucleus": "151Eu"}, "method": {"name": "r²SCAN", "program": "dft", "known_error": "In our tests its isomer shifts missed 26 measured ones by 1.3 mm/s on average, of a range of 14."}, "notes": ["The parameters are for atoms at rest. Velocities are for the γ ray of 21.54 keV. The coupling is eQVzz, for the ground level's tabulated quadrupole moment Q of +903 mb (Stone, IAEA, INDC(NDS)-0833, 2021).", "The isomer shift is against EuF₃, from the density at the nucleus by a straight line that is fitted to the measured shifts of 26 sites. It spreads the shifts of Eu(II) about half as widely again as they are measured. For Eu(III) it has held only in oxides and a fluoride. Beside Cl and Br, r²SCAN left that ion partly divalent, and its shift 4 mm/s too low. We haven't compared this nucleus's calculated couplings with measured ones.", "Spin–orbit coupling is left out, which can move the gradients at and beside Eu. In our tests it moved some heavy elements' by next to nothing, and Bi's in Bi₂Se₃ by over half.", "The gradients are those of the magnetic state, whose order, uneven filling of the orbitals or slight distortion can give a site a gradient or an asymmetry that the structure's symmetry forbids.", "The line was fitted to shifts from −13.6 to +0.8 mm/s, so one outside that range may be further off.", "The remaining notes are on the crystal's structure and ground state.", "r²SCAN puts Eu's filled 4f levels too high, which narrows the gap of a compound of divalent Eu or closes it, and its volume can be 5% too small. It also binds trivalent Eu too weakly, by about 0.6 eV for each Eu atom beyond its usual error, in our test against measurement.", "Beside the open 4f shell of trivalent Ce, Eu or Yb, the gap in r²SCAN usually opens at the 4f levels, and was 4 to 8 times too narrow in our tests on five oxides.", "r²SCAN can choose the wrong magnetic order, or give one to a crystal that really has none."], "caution": "The crystal's structure or ground state is in some doubt; see the notes after the results.", "values": {"sites": {"Eu": {"isomer_shift_mm_per_s": 1.2, "quadrupole_coupling_mm_per_s": null}}}, "structure": {"cell": {"a": 7.258, "b": 9.258, "c": 11.046, "beta": 102.78}, "sites": [["Eu", "2a", 0, -0.0111, 0], ["Y", "2b", 0, 0.4965, 0.5], ["Al", "2a", 0, 0.5602, 0], ["Al", "2b", 0, 0.0563, 0.5], ["Al", "4c", 0.0563, 0.2225, 0.2773], ["Al", "4c", 0.0552, 0.7222, 0.7755], ["B", "4c", 0.1899, 0.28, 0.9709], ["B", "4c", 0.1921, 0.7777, 0.4721], ["B", "4c", 0.2503, 0.0018, 0.75], ["B", "4c", 0.2475, 0.4432, 0.7477], ["O", "4c", 0.0606, 0.6984, 0.3912], ["O", "4c", 0.0617, 0.2006, 0.8893], ["O", "4c", 0.0859, 0.3768, 0.6857], ["O", "4c", 0.0942, 0.8724, 0.193], ["O", "4c", 0.1018, 0.0759, 0.6758], ["O", "4c", 0.1013, 0.5762, 0.1758], ["O", "4c", 0.1581, 0.2052, 0.4543], ["O", "4c", 0.1557, 0.7116, 0.9551], ["O", "4c", 0.1818, 0.4268, 0.9829], ["O", "4c", 0.1874, 0.9245, 0.4846], ["O", "4c", 0.2503, 0.0921, 0.2493], ["O", "4c", 0.2496, 0.8524, 0.7502]], "relaxed_in": "r²SCAN", "starting_structure": "a calculated one from the Materials Project"}, "ground_state": {"method": "r²SCAN", "program": "dft", "energy_above_hull_meV_per_atom": 0, "magnetic_order": "ferromagnetic", "kind_of_order_is_decided_in_this_method": false}, "notes_on_the_results": {"notes": ["At Eu the calculation gives a quadrupole coupling eQVzz of −11.69 mm/s, from Vzz = −9.30 at 36° to its shortest bond (to O) and η = 0.14, with Vzz in 10²¹ V/m².", "No quadrupole coupling is given as a value, since the f shell isn't half full, and this calculation can't be relied on for which of its orbitals are filled.", "No hyperfine field is given, since in our tests at Eu and Gd its contact part was 3 to 8 times the whole measured field.", "The remaining notes are on the crystal's structure and ground state.", "Its Eu has a moment of about 6 μB, which marks it as trivalent, or nearly so. The real trivalent ion has no moment in its ground state, since its orbital moment, which is left out here, cancels its spin. r²SCAN also puts its one empty majority-spin 4f level at or just above the Fermi level, which closes any real gap or makes it far too narrow.", "The magnetic order is undecided, since the lowest states are too close to rank with confidence."]}, "run_times": {"this_property": ["r²SCAN single point with electric field gradients (40 atoms, 120 k-points, spin-polarised): 2.7 min on 16 vCPUs (Intel Xeon)."]}}